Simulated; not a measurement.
{"formula": "Ca2MnB10", "space_group": "Pbam", "property": "electric field gradients and quadrupole couplings", "method": {"name": "r²SCAN", "program": "dft", "known_error": "In our tests on 74 crystals, none a known magnet or with a U, 83 quadrupole couplings lay typically 10% from the measured ones, but small ones can be far off, and in four salts with nearly degenerate d orbitals Fe's Mössbauer splittings were mostly 1.6 to 3 times too large."}, "notes": ["The gradients are for atoms at rest. Vzz is the tensor's principal value of largest size. A coupling is the size of eQVzz/h, for the isotope's tabulated quadrupole moment Q (Stone, IAEA, INDC(NDS)-0833, 2021). A site's number counts its element's sites in the structure's order.", "The gradients are those of the magnetic state, whose order, uneven filling of the orbitals or slight distortion can give a site a gradient or an asymmetry that the structure's symmetry forbids. Where it makes a site's atoms differ, the largest is given. An NQR line leaves out the hyperfine field of that order, which would split it.", "The remaining notes are on the crystal's structure and ground state.", "r²SCAN can give a metal moments that are too large, or that the real one lacks, and can choose the wrong order."], "caution": "Some of these results are doubtful; see the notes after them.", "values": {"sites": {"Ca": {"Vzz_1e21_V_per_m2": 0.78, "asymmetry": 0.78, "isotope": "43Ca", "quadrupole_coupling_size_MHz": 0.767, "highest_NQR_line_MHz": 0.154}, "Mn": {"Vzz_1e21_V_per_m2": -7.96, "asymmetry": 0.28, "isotope": "55Mn", "quadrupole_coupling_size_MHz": 63.5, "highest_NQR_line_MHz": 18.7}, "B1": {"Vzz_1e21_V_per_m2": -1.13, "asymmetry": 0.33, "Vzz_axis": "towards a neighbouring B", "isotope": "11B", "quadrupole_coupling_size_MHz": 1.11, "highest_NQR_line_MHz": 0.564}, "B2": {"Vzz_1e21_V_per_m2": -1.15, "asymmetry": 0.05, "Vzz_axis": "towards a neighbouring B", "isotope": "11B", "quadrupole_coupling_size_MHz": 1.13, "highest_NQR_line_MHz": 0.563}, "B3": {"Vzz_1e21_V_per_m2": -1.07, "asymmetry": 0.06, "Vzz_axis": "towards a neighbouring B", "isotope": "11B", "quadrupole_coupling_size_MHz": 1.05, "highest_NQR_line_MHz": 0.523}, "B4": {"Vzz_1e21_V_per_m2": -1.17, "asymmetry": 0.04, "Vzz_axis": "along c (towards a neighbouring B)", "isotope": "11B", "quadrupole_coupling_size_MHz": 1.14, "highest_NQR_line_MHz": 0.572}}}, "structure": {"cell": {"a": 5.675, "b": 11.322, "c": 4.181}, "sites": [["Ca", "4g", 0.1865, 0.3596, 0], ["Mn", "2b", 0, 0, 0.5], ["B", "4h", 0.0399, 0.189, 0.5], ["B", "4h", 0.1227, 0.5432, 0.5], ["B", "4h", 0.154, 0.6981, 0.5], ["B", "8i", 0.2084, 0.1161, 0.2009]], "relaxed_in": "r²SCAN", "starting_structure": "a calculated one from the Alexandria database"}, "ground_state": {"method": "r²SCAN", "program": "dft", "energy_above_hull_meV_per_atom": 58, "magnetic_order": "antiferromagnetic"}, "notes_on_the_results": {"notes": ["By Löwdin's projections, B1's p orbital along the axis of Vzz holds 0.93 electrons, and the two across it 0.84 each on average; B2's p orbital along the axis of Vzz holds 0.92 electrons, and the two across it 0.83 each on average; B4's p orbital along the axis of Vzz holds 0.92 electrons, and the two across it 0.83 each on average. These counts move charge from anions to cations, so they compare only between sites with like neighbours, and to about 0.03 electron. In our tests an imbalance of under 0.2 electron followed the gradient poorly.", "At Ca and Mn, a coarser mesh of k-points may change the gradient by up to a quarter, or by 0.04 × 10²¹ V/m² where it is small."]}, "run_times": {"this_property": ["r²SCAN single point with electric field gradients, 2 runs (26 atoms, spin-polarised): 23 s (192 k-points) and 40 s (378 k-points) on 16 vCPUs (AMD EPYC).", "r²SCAN single point (26 atoms, 324 k-points, spin-polarised): 81 s on 16 vCPUs (Intel Xeon).", "Together these used 38 vCPU-minutes."]}}